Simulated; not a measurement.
{"material": "amorphous SiO₂/largely crystalline HfO₂ with an oxide layer of 75% Al and 25% Ag", "family": "dipole layers between amorphous silica and largely crystalline hafnia", "design": {"dopant": "Al", "codopant": "Ag", "share": 25}, "added_cations_1e14_per_cm2": {"Ag": 1.81, "Al": 5.44}, "method": "Learned potentials made this structure. NEP89 quenched the two films, and PET-MAD relaxed them, and then, with every mass set to 25 u, melted the middle of the stack at 5000 K, held it at 3200 K for 4.5 ps, cooled it to 1400 K in 9 ps and then to 100 K, and relaxed it. r²SCAN at 500 eV (PAW, Γ point, dipole correction) then relaxed it for up to 12 steps, towards 0.12 eV/Å. Atoms tagged 0 stayed where the potentials put them, and those tagged 2 moved as one body. The undoped stacks' and crystalline oxides' values were calculated beforehand in the DFT code, with the same PAW files. A threshold shift is the vacuum step of a blank, which is the same stack with a layer of HfO₂, less this stack's.", "check_against_measurements": "This method missed its check: for six elements, differences between mean shifts were 0.32 V off, where 0.25 was allowed and predicting no change gives 0.44. That supports a large change's direction, and not its size. The other quantities are unchecked. No measured shift was compared for Ag. Measured with Al alone, in other stacks: +40 mV for each 10¹⁴/cm² (Suarez-Segovia et al., IEEE Electron Device Letters), and +0.12 V for 0.56 nm of its oxide (Zheng et al., IEEE Transactions on Electron Devices, 2022).", "limits": "There is no silicon channel, gate metal or fixed charge, and the layer was put at the interface by hand. The potentials have no explicit long-range electrostatics. PET-MAD's energies favour large dipoles more than r²SCAN's do, so it probably exaggerates differences between layers. The slab's free faces can set its gap. The melt's height is fixed by an assumed volume for each oxide, which the added thickness mostly repeats.", "note": "This is one small glass. Its step scatters from glass to glass by 0.6 to 1.2 V, depending on the layer, so only the mean of many is a prediction. A state's shares are as the DFT code divides it among the atoms, and another division would give other shares.", "zero_of_the_shifts": "The blank only adds HfO₂ to HfO₂, which should shift nothing, yet its vacuum step lies 0.26 ± 0.05 V from that of the stack with no layer, for an unknown cause. So the zero of these shifts is unsure by about that much, and those from the blank were mostly more negative than the measured ones.", "threshold_shift_of_all_cells_V": {"mean": -0.353, "standard_error": 0.078, "cells": 125, "mean_from_the_stack_with_no_layer": -0.095}, "r2SCAN": {"vacuum_step_hafnia_less_silica_eV": -1.462, "slab_gap_eV": 3.231, "highest_filled_state_shares": {"O": 0.35, "Si": 0.01, "Hf": 0.0, "Al": 0.0, "Ag": 0.62}, "lowest_empty_state_shares": {"O": 0.49, "Si": 0.05, "Hf": 0.03, "Al": 0.04, "Ag": 0.38}, "threshold_shift_V": 0.232, "largest_force_left_eV_per_angstrom": 0.106, "dopants": {"Ag": {"effective_coordination_number": 2.65, "oxygen_bond_angstrom": 2.333, "share_of_its_oxygens_on_Si": 0.75, "share_of_its_oxygens_on_Hf": 0.5}, "Al": {"effective_coordination_number": 3.83, "oxygen_bond_angstrom": 1.771, "share_of_its_oxygens_on_Si": 0.53, "share_of_its_oxygens_on_Hf": 0.53}}, "Si_O_Si_bridges": 41, "oxygens_on_one_Si": 14, "O_O_bonds": 0}, "structure_from_the_learned_potentials": {"cell_angstrom": [10.5, 10.5, 29.0], "elements": "O Si O O Si Si O O O O O Si O Si O Si O O Si O O O O Si Si O Si O Si O Si O O O Si Si O O Si O O O Si O Si O Si Si Si O O O Si Si O O O Si O O O O O O O Si O O O O O O O O O Hf Hf O O O O O O O O Hf O O O O O O O Hf O O O O O O Hf Hf O O O O Hf O Hf Hf O O O Hf Hf O O O O Hf O O O Hf O Hf O O O Hf Hf Hf O Hf O Hf O Hf Hf Hf Hf O O Hf O Al O O Al O Ag O O Al O Al O O Al Ag Al O", "tags": "100000110010011000101101101111001010101110010001001100001110001000001010212211122222122112221212211112211111122111121221112122222222221111221111111111111111111111", "positions_angstrom": [[8.401, 9.366, 9.875], [5.124, 1.172, 6.466], [5.323, 3.706, 8.804], [8.865, 1.651, 6.169], [7.66, 2.62, 6.688], [10.136, 1.412, 7.139], [9.918, 1.163, 10.484], [4.159, 0.355, 10.635], [8.237, 4.099, 6.435], [4.528, 6.225, 8.81], [9.391, 5.5, 12.622], [8.641, 9.618, 8.296], [7.549, 8.554, 5.444], [5.439, 3.009, 13.397], [4.34, 3.864, 12.562], [0.167, 6.698, 8.83], [8.772, 8.165, 7.594], [3.753, 8.69, 9.271], [3.062, 10.102, 9.677], [9.89, 0.076, 8.017], [10.008, 3.858, 10.56], [5.448, 1.476, 12.794], [0.75, 8.021, 8.034], [9.45, 7.042, 11.904], [0.943, 0.867, 11.058], [2.434, 0.303, 8.33], [7.244, 8.722, 10.793], [7.859, 7.483, 11.683], [3.22, 4.823, 11.827], [5.517, 5.376, 16.305], [5.025, 7.752, 8.855], [9.002, 6.321, 5.626], [6.332, 1.736, 10.459], [10.246, 2.674, 8.168], [10.359, 1.502, 13.828], [6.013, 2.256, 9.001], [2.377, 9.557, 15.352], [3.163, 4.462, 7.407], [10.483, 2.57, 9.77], [3.64, 6.358, 12.147], [6.443, 9.839, 11.632], [3.552, 1.296, 6.086], [1.809, 5.321, 7.104], [0.941, 1.182, 12.634], [9.44, 5.14, 6.654], [1.423, 5.681, 8.657], [2.34, 0.419, 6.72], [3.965, 5.756, 16.511], [8.935, 7.883, 5.985], [7.305, 10.165, 7.571], [1.747, 10.011, 10.666], [9.427, 0.213, 14.017], [4.047, 4.688, 8.799], [1.264, 8.144, 6.485], [5.156, 1.198, 8.104], [0.493, 4.634, 6.384], [6.19, 7.893, 9.918], [5.549, 0.692, 11.413], [1.541, 2.163, 10.212], [9.471, 5.82, 8.131], [0.996, 1.225, 6.314], [10.416, 8.448, 5.581], [3.25, 7.074, 15.896], [2.024, 6.709, 6.238], [6.22, 2.295, 5.976], [6.49, 9.203, 6.523], [7.465, 2.416, 8.292], [5.609, 8.139, 7.379], [10.222, 6.97, 10.428], [2.268, 9.375, 6.197], [3.316, 4.467, 10.225], [5.518, 10.246, 5.788], [4.484, 5.066, 23.506], [6.282, 7.115, 17.983], [6.969, 10.315, 21.738], [8.444, 3.315, 23.125], [7.344, 5.369, 17.253], [8.784, 6.899, 17.334], [0.334, 8.695, 19.936], [1.719, 3.312, 21.739], [4.486, 8.564, 23.502], [6.966, 3.316, 21.742], [9.691, 3.324, 21.538], [4.487, 1.565, 23.503], [5.944, 10.266, 17.798], [5.854, 5.066, 22.033], [4.444, 10.317, 21.545], [5.238, 2.741, 17.665], [8.415, 5.368, 15.343], [1.719, 6.812, 21.741], [2.044, 1.56, 23.553], [9.739, 1.567, 23.491], [8.448, 8.626, 19.198], [0.605, 5.062, 22.024], [0.248, 3.228, 18.006], [7.298, 8.566, 23.554], [2.043, 5.06, 23.554], [0.455, 1.379, 19.929], [2.895, 1.65, 16.68], [5.79, 1.543, 19.866], [1.692, 1.777, 18.424], [0.608, 8.561, 22.022], [4.44, 6.817, 21.547], [5.42, 4.998, 19.838], [5.606, 8.624, 20.01], [8.332, 5.326, 19.219], [7.053, 1.562, 18.175], [2.647, 3.586, 18.832], [7.486, 8.816, 17.357], [0.609, 1.561, 22.021], [7.299, 1.564, 23.552], [8.49, 0.14, 17.644], [8.011, 8.727, 15.48], [9.653, 10.321, 19.388], [4.448, 3.166, 19.469], [2.044, 8.563, 23.553], [3.441, 8.719, 18.445], [6.968, 6.815, 21.743], [1.721, 10.312, 21.736], [9.747, 6.983, 19.334], [0.892, 6.996, 18.058], [8.435, 1.675, 19.632], [9.737, 5.067, 23.498], [9.312, 3.554, 19.38], [9.739, 8.563, 23.494], [8.445, 6.813, 23.126], [4.439, 3.32, 21.548], [9.692, 6.816, 21.537], [7.297, 5.065, 23.556], [3.19, 3.311, 23.132], [8.445, 10.313, 23.123], [5.856, 1.564, 22.031], [9.695, 10.316, 21.537], [3.191, 10.311, 23.129], [3.294, 1.262, 19.502], [1.438, 4.988, 17.83], [0.713, 1.708, 15.154], [4.813, 6.897, 19.33], [3.191, 6.811, 23.132], [5.857, 8.565, 22.031], [4.546, 10.186, 19.298], [0.35, 5.112, 19.786], [9.947, 8.086, 13.001], [1.986, 8.386, 16.921], [9.714, 3.065, 13.429], [9.478, 9.007, 14.494], [5.029, 2.744, 14.904], [6.872, 3.817, 13.342], [0.081, 4.166, 12.16], [7.85, 3.398, 17.704], [2.824, 7.769, 13.645], [0.491, 5.234, 16.165], [3.11, 4.381, 16.288], [1.767, 0.573, 15.872], [0.118, 8.058, 15.602], [8.42, 4.388, 13.849], [3.49, 5.988, 18.114], [1.726, 4.519, 12.37], [4.09, 2.879, 16.29], [5.805, 6.4, 12.276], [9.838, 6.484, 15.939], [1.082, 10.439, 17.535]]}, "structure_after_r2SCAN": {"cell_angstrom": [10.5, 10.5, 29.0], "elements": "O Si O O Si Si O O O O O Si O Si O Si O O Si O O O O Si Si O Si O Si O Si O O O Si Si O O Si O O O Si O Si O Si Si Si O O O Si Si O O O Si O O O O O O O Si O O O O O O O O O Hf Hf O O O O O O O O Hf O O O O O O O Hf O O O O O O Hf Hf O O O O Hf O Hf Hf O O O Hf Hf O O O O Hf O O O Hf O Hf O O O Hf Hf Hf O Hf O Hf O Hf Hf Hf Hf O O Hf O Al O O Al O Ag O O Al O Al O O Al Ag Al O", "tags": "100000110010011000101101101111001010101110010001001100001110001000001010212211122222122112221212211112211111122111121221112122222222221111221111111111111111111111", "positions_angstrom": [[8.4, 9.386, 9.877], [5.124, 1.172, 6.466], [5.323, 3.706, 8.804], [8.865, 1.651, 6.169], [7.66, 2.62, 6.688], [10.136, 1.412, 7.139], [9.967, 1.214, 10.509], [4.161, 0.354, 10.644], [8.237, 4.099, 6.435], [4.528, 6.225, 8.81], [9.523, 5.573, 12.551], [8.641, 9.618, 8.296], [7.549, 8.554, 5.444], [5.634, 3.071, 13.236], [4.475, 3.887, 12.457], [0.167, 6.698, 8.83], [8.772, 8.165, 7.594], [3.753, 8.69, 9.271], [3.072, 10.102, 9.67], [9.89, 0.076, 8.017], [10.134, 3.916, 10.526], [5.517, 1.499, 12.752], [0.75, 8.021, 8.034], [9.517, 7.106, 11.853], [1.002, 0.893, 11.032], [2.434, 0.303, 8.33], [7.255, 8.712, 10.786], [7.915, 7.5, 11.675], [3.322, 4.862, 11.799], [5.825, 5.529, 16.08], [5.025, 7.752, 8.855], [9.002, 6.321, 5.626], [6.36, 1.69, 10.431], [10.246, 2.674, 8.168], [10.504, 1.607, 13.772], [6.013, 2.256, 9.001], [2.601, 9.683, 15.086], [3.163, 4.462, 7.407], [10.544, 2.596, 9.755], [3.771, 6.387, 12.096], [6.439, 9.81, 11.637], [3.552, 1.296, 6.086], [1.809, 5.321, 7.104], [1.09, 1.249, 12.595], [9.44, 5.14, 6.654], [1.423, 5.681, 8.657], [2.34, 0.419, 6.72], [4.272, 5.896, 16.262], [8.935, 7.883, 5.985], [7.305, 10.165, 7.571], [1.757, 10.009, 10.654], [9.549, 0.332, 13.942], [4.047, 4.688, 8.799], [1.264, 8.144, 6.485], [5.156, 1.198, 8.104], [0.493, 4.634, 6.384], [6.208, 7.884, 9.908], [5.568, 0.67, 11.396], [1.602, 2.158, 10.147], [9.471, 5.82, 8.131], [0.996, 1.225, 6.314], [10.416, 8.448, 5.581], [3.551, 7.215, 15.661], [2.024, 6.709, 6.238], [6.22, 2.295, 5.976], [6.49, 9.203, 6.523], [7.465, 2.416, 8.292], [5.609, 8.139, 7.379], [10.259, 7.015, 10.391], [2.268, 9.375, 6.197], [3.308, 4.469, 10.21], [5.518, 10.246, 5.788], [4.853, 5.192, 23.241], [6.596, 7.23, 17.785], [7.337, 10.441, 21.473], [8.812, 3.442, 22.86], [7.628, 5.474, 17.087], [9.084, 6.982, 17.137], [0.699, 8.807, 19.671], [2.087, 3.438, 21.474], [4.855, 8.69, 23.238], [7.334, 3.443, 21.478], [10.06, 3.45, 21.273], [4.855, 1.691, 23.238], [6.255, 10.394, 17.557], [6.222, 5.192, 21.768], [4.813, 10.444, 21.281], [5.567, 2.866, 17.433], [8.638, 5.445, 15.183], [2.088, 6.938, 21.477], [2.413, 1.686, 23.288], [10.107, 1.694, 23.226], [8.802, 8.739, 18.974], [0.974, 5.189, 21.76], [0.589, 3.349, 17.753], [7.667, 8.693, 23.289], [2.412, 5.186, 23.29], [0.795, 1.518, 19.673], [3.197, 1.756, 16.417], [6.14, 1.67, 19.611], [2.042, 1.912, 18.19], [0.977, 8.688, 21.757], [4.809, 6.944, 21.282], [5.766, 5.13, 19.558], [5.94, 8.756, 19.747], [8.68, 5.424, 19.023], [7.406, 1.668, 17.932], [3.008, 3.71, 18.529], [7.759, 8.92, 17.177], [0.978, 1.688, 21.757], [7.668, 1.691, 23.288], [8.82, 0.227, 17.396], [8.205, 8.764, 15.295], [10.028, 10.424, 19.11], [4.791, 3.296, 19.22], [2.413, 8.69, 23.288], [3.762, 8.845, 18.202], [7.336, 6.941, 21.478], [2.09, 10.439, 21.472], [10.087, 7.087, 19.088], [1.215, 7.098, 17.792], [8.784, 1.772, 19.381], [10.106, 5.194, 23.234], [9.664, 3.651, 19.136], [10.108, 8.69, 23.229], [8.813, 6.94, 22.861], [4.808, 3.447, 21.283], [10.06, 6.942, 21.272], [7.666, 5.191, 23.291], [3.558, 3.437, 22.867], [8.814, 10.44, 22.858], [6.225, 1.691, 21.766], [10.063, 10.442, 21.272], [3.56, 10.438, 22.864], [3.634, 1.405, 19.268], [1.755, 5.101, 17.534], [0.872, 1.811, 15.086], [5.105, 7.036, 19.089], [3.559, 6.938, 22.867], [6.226, 8.692, 21.766], [4.87, 10.306, 19.052], [0.709, 5.227, 19.53], [10.066, 8.189, 12.871], [2.286, 8.504, 16.682], [9.851, 3.145, 13.356], [9.659, 9.118, 14.352], [5.402, 2.892, 14.784], [7.056, 3.892, 13.064], [0.22, 4.246, 12.109], [8.185, 3.504, 17.487], [2.881, 7.959, 13.402], [0.776, 5.362, 15.889], [3.416, 4.521, 16.02], [2.026, 0.69, 15.662], [0.344, 8.19, 15.413], [8.56, 4.457, 13.712], [3.803, 6.11, 17.863], [1.853, 4.561, 12.394], [4.383, 3.011, 16.102], [5.938, 6.344, 12.321], [10.092, 6.589, 15.713], [1.398, 10.545, 17.336]]}, "run_times": ["melt and quench of 2 cells with the learned potential PET-MAD, 64 runs (162 atoms): 2,179 to 6,500 s each on 4 vCPUs (AMD EPYC, Intel Xeon).", "r²SCAN relaxation, 127 runs (162 atoms): 92 to 948 s each on 16 vCPUs (AMD EPYC, Intel Xeon).", "HSE06 single point, 4 runs (162 atoms): 328 to 1,134 s each on 16 vCPUs (AMD EPYC, Intel Xeon)."]}